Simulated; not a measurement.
{"property": "hyperfine couplings of a paramagnetic defect, as ESR and ENDOR would see them", "host": "β-Ga₂O₃", "formula": "Ga2O3", "defect": "Cl on a site of O next to Fe on a site of Ga", "symbol": "Cl_O–Fe_Ga", "charge": 0, "spin_S": "2", "method": "HSE06 in the plane-wave PAW program VASP 6.6.1 (a patched build), in a supercell at a fixed spin. The starting structure and the spin came from an earlier search over sites, shapes and spins, in r²SCAN and HSE06 in our DFT code.", "no_result": "Its calculation didn't finish. So it has no couplings here, which says nothing of the real defect's.", "run_times": ["an HSE06 relaxation and hyperfine couplings in VASP, with no result as it passed its time limit: 60,004 s on 32 vCPUs (AMD EPYC)."]}